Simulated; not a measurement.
{"formula": "K2Zn(NH2)4", "space_group": "P2_1/c", "property": "effective masses", "method": {"name": "r²SCAN without spin–orbit coupling or phonons, as the bare bands' conductivity masses, averaged over each edge's carriers at 300 K", "program": "The DFT code and BoltzTraP2 26.3.1", "known_error": "We have no test on bands as narrow as its holes', whose masses depend strongly on the functional, and whose real carriers often hop as small polarons, while in our tests the electrons' masses of 12 semiconductors were 8% off HSE06's."}, "notes": ["A carrier's mass is the harmonic mean over directions.", "The distance to the next band is the least at one k-point, among the states within 0.1 eV of the edge.", "The remaining notes are on the crystal's structure and ground state.", "The gap in r²SCAN is typically 20 to 30% too narrow, by our tests."], "structure": {"cell": {"a": 7.395, "b": 6.81, "c": 13.212, "beta": 103.36}, "sites": [["K", "4e", 0.0917, 0.1391, 0.396], ["K", "4e", 0.4039, 0.6491, 0.0984], ["Zn", "4e", 0.1991, 0.2123, 0.1528], ["N", "4e", 0.0635, 0.7232, 0.4391], ["N", "4e", 0.2167, 0.0354, 0.7375], ["N", "4e", 0.2813, 0.5163, 0.7514], ["N", "4e", 0.3826, 0.2395, 0.0573], ["H", "4e", 0.0947, 0.5953, 0.4796], ["H", "4e", 0.1526, 0.7217, 0.3906], ["H", "4e", 0.2057, 0.643, 0.7422], ["H", "4e", 0.115, 0.018, 0.7774], ["H", "4e", 0.407, 0.5634, 0.742], ["H", "4e", 0.3817, 0.1051, 0.0226], ["H", "4e", 0.3344, 0.0158, 0.7944], ["H", "4e", 0.4884, 0.7451, 0.3938]], "relaxed_in": "r²SCAN", "starting_structure": "a calculated one from the Materials Project"}, "values": {"electron_mass_mₑ": 0.45, "electron_masses_by_direction_mₑ": {"at 8° from the normal to the ab plane": 0.43, "along b": 0.44, "at 8° from a": 0.49}, "electron_density_of_states_mass_mₑ": 0.44, "effective_density_of_conduction_states_at_300_K_per_cm3": 7.4e+18, "conduction_bottom_at": "Γ", "distance_to_the_next_conduction_band_eV": 0.93, "hole_mass_mₑ": 13, "hole_masses_by_direction_mₑ": {"at 5° from the normal to the ab plane": 6.4, "along b": 29, "at 5° from a": 30}, "hole_density_of_states_mass_mₑ": 13, "effective_density_of_valence_states_at_300_K_per_cm3": 1.2e+21, "valence_top_at": "Γ", "distance_to_the_next_valence_band_eV": 0.0}, "ground_state": {"method": "r²SCAN", "program": "dft", "energy_above_hull_meV_per_atom": 0, "magnetic_order": "none"}, "run_times": {"this_property": ["r²SCAN single point with band energies, 6 runs (60 atoms, 18 k-points): from 9 s (bands at 12 k-points) to 74 s (bands at 320 k-points) on 16 vCPUs (AMD EPYC), summing to 4.4 min.", "BoltzTraP2, band interpolation and Boltzmann transport (60 atoms, 10 bands, 474 irreducible k-points): 25 s on 4 vCPUs (AMD EPYC).", "Together these used 72 vCPU-minutes."]}}